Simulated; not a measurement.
{"formula": "Sc5Si3", "space_group": "P6_3/mcm", "property": "dilute substitutional solute", "of": {"solute": "P"}, "method": {"name": "r²SCAN supercell, relaxed in a fixed cell and corrected for its strain", "program": "dft", "known_error": "In pure non-magnetic metals, plain r²SCAN missed 22 measured heats of solution by 0.13 eV on average and up to 0.5, 32 changes of volume by 0.6 Å³ and up to 3.8, with transition metals' the worst, and 18 bindings with a vacancy by 0.07 eV and up to 0.2, and all three heats at saturation were 0.3 to 0.7 eV too high; no compound was checked."}, "notes": ["One atom of P took the place of one of Si or Sc in a supercell of 48 atoms that repeats every 9.8 Å, and the atoms were relaxed in the fixed cell. Each of three unlike sites was calculated.", "An element's sites are numbered in the order in which the structure lists them."], "caution": "The crystal's structure or ground state is in some doubt; see the notes after the results.", "values": {"replaces": "Si", "heat_of_solution_from_its_element_eV": -3.55, "chemical_potential_of_the_replaced_atom_for_that_heat_from_its_element_eV": -2.16, "heat_of_solution_at_saturation_eV": 0.02, "change_of_volume_Å3_per_solute_atom": -4.5, "strongest_binding_with_a_neighbouring_vacancy_that_is_not_rare_at_that_chemical_potential_eV": 0.01, "that_vacancy_is_of": "Si"}, "structure": {"cell": {"a": 7.889, "c": 5.833}, "sites": [["Sc", "4d", "1/3", "2/3", 0], ["Sc", "6g", 0.2421, 0, 0.25], ["Si", "6g", 0.6058, 0, 0.25]], "relaxed_in": "r²SCAN", "starting_structure": "a calculated one from the Materials Project"}, "ground_state": {"method": "r²SCAN", "program": "dft", "energy_above_hull_meV_per_atom": 0, "magnetic_order": "none"}, "notes_on_the_results": {"notes": ["Its heat of solution on Si is −3.55 eV, counted from black P (space group Cmce; measured enthalpies usually start from red P or else from white P, which lies higher), so dissolving it gives off heat. That is for the growth of the host that favours the solute most, with a chemical potential, counted from the element at 0 K, of −2.16 eV for Si, in equilibrium with elemental Sc. The heat would be 0.55 eV on Sc2 and 1.24 eV on Sc1, in the growth that favours each. So those differences needn't be site preferences. The P prefers the site of Si to that of Sc2 by 4.72 eV where the host is grown poorest in Si, and the site of Si to that of Sc2 by 3.04 eV where it is poorest in Sc. At saturation the heat on Si is 0.02 eV, with chemical potentials, counted from the elements at 0 K, of −3.55 eV for P and −2.15 eV for Si, in equilibrium with solid Sc₃P from the Materials Project and solid Sc₃P₂ from the Materials Project. With little or no cost even then, it may dissolve far beyond the dilute limit, or form a compound that isn't listed.", "With the P on Si, relaxing moves the nearest atoms: 9 Sc by 0.01 Å inwards on average. The P ends 0.04 Å off the site, and as nearest neighbours has 9 Sc at 2.68 to 3.16 Å. By the cell's stress and the host's bulk modulus, each atom of P would shrink the crystal by 4.5 Å³, or 23% of a mean atom's volume. This state has no moments, and no run started with one on the solute.", "On Sc2 the P would change the volume by +7.3 Å³, ends 2.00 Å off the site, and has 5 Sc at 2.50 to 2.76 Å. On Sc1 it would change the volume by −1.7 Å³, ends 0.81 Å off the site, and has 2 Si at 2.34 Å and 2 Sc at 2.77 Å.", "Its binding energy with a vacancy of Si at 3.36 Å is 0.01 eV, which is too little to tell from none. There the P, which is on Si, moves 0.10 Å towards the empty site. With other neighbours it is 0.36 eV for Sc2 at 2.87 Å, 0.27 eV for Sc1 at 2.83 Å, 0.21 eV for Sc2 at 3.15 Å and 0.18 eV for Sc2 at 2.72 Å. Each is counted from the solute and the vacancy in cells of their own, with every cell corrected for its strain. A lone vacancy takes 1.02 eV on Si, 2.69 eV on Sc1 and 3.27 eV on Sc2, in the growth for which the heat of solution is given. A kind that takes over 0.3 eV more than the cheapest is rare, and its binding doesn't count. The binding of 0.01 eV is counted from cells with net moments of 1.7 μB for the pair, 1.8 for the lone vacancy and 0.0 for the lone P, which the real crystal may lack.", "No site between the atoms was calculated. Each cell was relaxed again after the P, or a lone vacancy's neighbour, had been pushed 0.3 Å off its place, so that no symmetry could hold it. That lowered the cell's energy by 0.35 eV for the lone P on Sc1, and the results above are for that form. A lower form may still have been missed. Zero-point motion and the entropy of vibrations are left out.", "The remaining notes are on the crystal's structure and ground state.", "Learned potentials relaxed some other structures of this formula and put them higher, and DFT didn't calculate them, so one may still be lower."]}, "run_times": {"this_property": ["Choice of a supercell: 2 s on 16 vCPUs (AMD EPYC).", "r²SCAN single point (16 atoms, 525 k-points): 16 min on 4 vCPUs (AMD EPYC 7R43).", "r²SCAN single point, 26 runs: from 35 s (48 atoms, 175 k-points) to 14 min (47 atoms, 175 k-points, spin-polarised) on 16 vCPUs, summing to 79 min.", "r²SCAN relaxation in a fixed cell, 40 runs (3×3×3 k-mesh): from 21 s (48 atoms, 5 steps) to 3.8 min (47 atoms, spin-polarised, 5 steps) on 16 vCPUs, summing to 56 min.", "Together these used 37 vCPU-hours.", "Its runs, timed or not, include those on the perfect crystal, but not any shared ones behind its elements' energies and its competing phases."]}}